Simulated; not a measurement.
{"formula": "LaSb3O9", "space_group": "Cmcm", "property": "Seebeck coefficient against doping and temperature", "of": {"carriers": "electrons"}, "method": {"name": "Boltzmann equation at a constant relaxation time, on r²SCAN's bands with spin–orbit coupling", "program": "The DFT code and BoltzTraP2 26.3.1", "known_error": "In our only tests with gaps over 1 eV in r²SCAN, on three oxides and TiCoSb, whose gaps reach 2.2 eV, it fell short of all 14 measured coefficients, typically by a third. Our checks add no k-points between the lines that a note describes, so a value can occasionally be off by several times what they show, above all where many bands cross near an edge, as in a supercell."}, "notes": ["Each mass is that of one parabolic band with as many electrons and the same conductivity or Seebeck coefficient.", "The values without an axis are for grains of all orientations side by side.", "While one sign of carrier conducts, the coefficient depends on how the relaxation time changes with energy, and not on its length. The second set of values has scattering in proportion to the density of states, which in doped crystals missed measurements by more, nearly always falling short, and sometimes had the wrong sign.", "The highest power factor is sought among the dopings of 10¹⁷ to 10²¹ per cm³ that give the coefficient the carriers' own sign, and leave the Fermi level within 0.5 eV of the gap.", "Doping only moves the Fermi level in the static crystal's bands, which is crude at 10²¹ per cm³. Phonon drag and polarons are left out, and whether the crystal can be so doped or so heated isn't calculated.", "The remaining notes are on the crystal's structure and ground state.", "The gap in r²SCAN is typically 20 to 30% too narrow, by our tests."], "caution": "Some of these results are doubtful; see the notes after them.", "values": {"net_doping_per_cm3": [1e+18, 1e+19, 1e+20, 1e+21], "seebeck_coefficient_microvolt_per_K": {"300 K": [-366, -180, -53, null], "600 K": [-457, -263, -100, null], "900 K": [-511, -315, -138, null]}, "seebeck_coefficient_with_scattering_by_density_of_states_microvolt_per_K": {"300 K": [-321, -140, -31, null], "600 K": [-408, -216, -65, null], "900 K": [-460, -265, -95, null]}, "seebeck_coefficient_by_axis_microvolt_per_K": {"a": {"300 K": [-367, -180, -53, null], "600 K": [-457, -263, -100, null], "900 K": [-512, -316, -139, null]}, "b": {"300 K": [-366, -180, -53, null], "600 K": [-457, -263, -100, null], "900 K": [-511, -315, -138, null]}, "c": {"300 K": [-366, -179, -53, null], "600 K": [-456, -262, -99, null], "900 K": [-510, -314, -138, null]}}, "conductivity_over_relaxation_time_1e18_per_ohm_m_s": {"300 K": [0.074, 0.74, 6.8, null], "600 K": [0.072, 0.71, 6.7, null], "900 K": [0.069, 0.69, 6.6, null]}, "conductivity_over_relaxation_time_by_axis_1e18_per_ohm_m_s": {"a": {"300 K": [0.08, 0.79, 7.4, null], "600 K": [0.077, 0.77, 7.3, null], "900 K": [0.075, 0.75, 7.1, null]}, "b": {"300 K": [0.073, 0.72, 6.8, null], "600 K": [0.071, 0.7, 6.6, null], "900 K": [0.068, 0.68, 6.5, null]}, "c": {"300 K": [0.07, 0.69, 6.4, null], "600 K": [0.067, 0.67, 6.3, null], "900 K": [0.065, 0.64, 6.1, null]}}, "fermi_level_above_the_conduction_band_bottom_eV": {"300 K": [-0.04, 0.03, 0.2, null], "600 K": [-0.15, -0.02, 0.19, null], "900 K": [-0.27, -0.08, 0.17, null]}, "conductivity_mass_in_electron_masses": {"300 K": [0.38, 0.38, 0.41, null], "600 K": [0.39, 0.4, 0.42, null], "900 K": [0.41, 0.41, 0.43, null]}, "seebeck_mass_in_electron_masses": {"300 K": [0.37, 0.37, 0.38, null], "600 K": [0.38, 0.38, 0.39, null], "900 K": [0.38, 0.38, 0.39, null]}, "highest_power_factor_over_relaxation_time_1e10_W_per_m_K2_s": {"300 K": 2.5, "600 K": 7.0, "900 K": 13}, "doping_at_that_power_factor_per_cm3": {"300 K": 2e+19, "600 K": 6e+19, "900 K": 1e+20}, "seebeck_coefficient_at_that_power_factor_microvolt_per_K": {"300 K": -132, "600 K": -131, "900 K": -134}, "gap_of_these_bands_eV": 2.46}, "structure": {"cell": {"a": 6.556, "b": 8.894, "c": 11.816}, "sites": [["La", "4c", 0, 0.2552, 0.25], ["Sb", "4a", 0, 0, 0], ["Sb", "8f", 0, 0.3783, 0.5917], ["O", "4c", 0, 0.5607, 0.25], ["O", "8f", 0, 0.1638, 0.6151], ["O", "8f", 0, 0.3961, 0.074], ["O", "16h", 0.196, 0.112, 0.0984]], "relaxed_in": "r²SCAN", "starting_structure": "a measured one from the Crystallography Open Database"}, "ground_state": {"method": "r²SCAN", "program": "dft", "energy_above_hull_meV_per_atom": 0, "magnetic_order": "none"}, "notes_on_the_results": {"notes": ["The bands have a gap of 2.46 eV, against a gap of 2.45 eV without spin–orbit coupling. r²SCAN puts empty f bands too low and filled ones too high, so these results would be unreliable if the narrow f bands of La lay near a band edge, which this calculation doesn't tell.", "Within 0.3 eV of their bottom, the conduction bands have minima at Γ (one valley).", "The sums count the calculated bands' states within 1.2 eV of the band edges, with BoltzTraP2's limit on the Fermi function's argument (fd._FD_XMAX) set to 60. For the second set, our script finds the mean squared velocity at each energy in bins of 0.005 meV, on up to eight randomly shifted k-meshes.", "BoltzTraP2 interpolated the bands from 612 k-points that symmetry leaves distinct, and misses further points near the edges by about 1 meV. The crystal's lattice planes lie up to 11.8 Å apart, so each k-point near a band edge was put on a line of 16 across the zone, at right angles to those planes. As a check, the sums were repeated with lines of half as many, and with a Fourier series that is smoother from one line to the next, each time with other random shifts. That changes the given tables of Seebeck coefficients and conductivities by 2% or less, with a coefficient's size taken as at least 86 μV/K and at most 500.", "A null Seebeck coefficient at one doping is where the Fermi level would lie over 0.5 eV beyond the gap, which wasn't calculated.", "The remaining notes are on the crystal's structure and ground state.", "The crystal's relaxation began in space group P2_1/m with 26 atoms in the primitive cell, and ended within 0.03 Å of the higher symmetry of space group Cmcm."]}, "run_times": {"this_property": ["r²SCAN+SOC single point with band energies, 4 runs (26 atoms, 24 k-points): from 54 s (bands at 47 k-points) to 7.5 min (bands at 161 k-points) on 16 vCPUs, summing to 16 min.", "r²SCAN+SOC single point with band energies, 2 runs (26 atoms, 24 k-points): 43 s (bands at 36 k-points) and 64 s (bands at 76 k-points) on 16 vCPUs (AMD EPYC).", "BoltzTraP2, band interpolation and Boltzmann transport, 3 runs (26 atoms, 17 bands): from 19 s (330 irreducible k-points) to 25 s (612 irreducible k-points) on 4 vCPUs (AMD EPYC), summing to 66 s.", "BoltzTraP2, band interpolation and search for valleys (26 atoms, 17 bands, 135 irreducible k-points): 3 s on 4 vCPUs (AMD EPYC).", "Together these used 4.8 vCPU-hours."]}}